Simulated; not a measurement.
{"formula": "Sc2HfPt9", "space_group": "P4/mmm", "property": "orbital make-up of the electronic states", "method": {"name": "r²SCAN, with Löwdin's projections of the states", "program": "our DFT code", "known_error": "In our tests on 61 crystals, our DFT code and VASP agreed within 0.05 eV on a centre and 1 point on a share nine times in ten, but another choice of orbitals often changes a share by 10 to 60% of itself, and typically moves a centre by 0.1 eV, or by 0.3 for an early metal's d and 0.7 for a metal's p."}, "notes": ["Our DFT code projects the states on free atoms' orbitals, made orthogonal by Löwdin's method, and our own script averages over energy, so counts and shares are approximate.", "A shell's centre is the mean energy of the middle 80% of its filled states, over all its element's atoms, and its marks are the means around their 10% and 90% points. Its count includes its share of the bonds, so a formally empty shell has one too.", "Energies are from the Fermi level, and states are counted down to −12 eV, or −17 for Sc 3d and Hf 5d. A shell may have gaps between its marks, so its centre is a mean and needn't be a level. Weight in a distant band can pull a mark far out, and the centre too.", "Densities of states are of both spins, and are converged to about 5%, except beside narrow peaks and in dips. Those at the Fermi level are averaged over about 0.1 eV, so beside a steep edge they take in its tail.", "The rest of the states lies in shells that aren't named, such as most elements' outer s, or in no orbital, as between the atoms. Most metals' empty p shells aren't projected on, so their neighbours' counts and shares take in part of that weight.", "The d shell of Sc is wide enough to take in part of the neighbours' states, so its weight in the filled states and at the Fermi level can be too high.", "These states are calculated without spin–orbit coupling, which would split Hf 5d and Pt 5d."], "structure": {"cell": {"a": 3.988, "c": 11.955}, "sites": [["Sc", "2g", 0, 0, 0.3359], ["Hf", "1a", 0, 0, 0], ["Pt", "1c", 0.5, 0.5, 0], ["Pt", "2e", 0, 0.5, 0.5], ["Pt", "2h", 0.5, 0.5, 0.3331], ["Pt", "4i", 0, 0.5, 0.1664]], "relaxed_in": "r²SCAN", "starting_structure": "a calculated one from the Alexandria database"}, "values": {"filled_shells": {"Sc 3d": {"electrons_per_atom": 1.8, "centre_eV": -3.11, "lower_mark_eV": -5.8, "upper_mark_eV": -0.7}, "Hf 5d": {"electrons_per_atom": 2.9, "centre_eV": -3.84, "lower_mark_eV": -6.4, "upper_mark_eV": -0.9}, "Pt 5d": {"electrons_per_atom": 8.9, "centre_eV": -3.46, "lower_mark_eV": -5.7, "upper_mark_eV": -1.2}}, "states_at_the_fermi_level_per_eV_per_atom": 0.55, "mean_states_per_eV_per_atom_in_ranges_from_the_fermi_level": {"−1.5 to 0 eV": 0.77, "−0.3 to 0 eV": 0.71, "0 to 0.3 eV": 0.37, "0 to 1.5 eV": 0.13}, "shares_at_the_fermi_level_percent": {"Pt 5d": 83, "Sc 3d": 4, "Hf 5d": 2, "the rest": 11}, "states_at_the_fermi_level_per_eV_per_atom_of_its_element": {"Sc 3d": 0.12, "Hf 5d": 0.15, "Pt 5d": 0.6}}, "ground_state": {"method": "r²SCAN", "program": "our DFT code", "energy_above_hull_meV_per_atom": 0, "magnetic_order": "none"}, "notes_on_the_results": {"notes": ["Within 1.5 eV of the Fermi level the density of states, per eV and atom and averaged over about 0.1 eV, is highest (0.91) at −1.10 eV. Within 1.5 eV of the Fermi level it is lowest (0.034) at +0.80 eV."]}, "run_times": {"this_property": ["Our DFT code, r²SCAN single point with density of states (12 atoms, 243 k-points, 1,734-point k-mesh for the density of states): 23 s on 16 vCPUs (AMD EPYC)."]}}